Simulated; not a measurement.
{"formula": "Cs5Nb2S4Cl9", "space_group": "Immm", "property": "point defect", "of": {"defect": "F on Cl's site", "site": ["Cl", "8l", 0, 0.254, 0.1295]}, "method": {"name": "r²SCAN+rVV10 supercell at one k-point, searched from several starting structures in PBEsol, corrected for its size, and set against HSE06's band edges", "program": "VASP 6.6.1, with our DFT code for the band edges and the permittivity, and pydefect 0.10.1 for the correction"}, "notes": ["Charges from +2 to −4 were calculated, in a supercell of 60 atoms whose images lie 10.3 Å apart. There, at one mean-value k-point, away from Γ, VASP relaxed 27 defect structures with PBEsol, and then, with r²SCAN+rVV10, the best at each charge that the defect held. A relaxation stops, often at its first step in the second functional, once it is predicted to gain under 4 meV more in the first or 8 meV in the second, and that gain is counted. One that runs out of steps may have up to 50 meV left. The size correction (after Kumagai and Oba) uses a static permittivity of 5.6 to 6.2 by axis. Of three sites it is on the one that is lowest at a charge of 0, by 0.02 and 0.79 eV in PBEsol. Its other charges were started only there, and on another site its levels may differ.", "An electron that might trap itself beside it wasn't sought. Only the nearest neighbours are listed, so longer bonds may be left out.", "The remaining notes are on the crystal's structure and ground state.", "The gap in r²SCAN+rVV10 is typically 20 to 30% too narrow, by our tests."], "caution": "Some of these results are doubtful; see the notes after them.", "values": {"stable_charges": null, "transition_levels": null, "formation_energy_with_fermi_level_at_valence_band_top_eV": null, "formation_energy_with_fermi_level_in_mid_gap_eV": null}, "structure": {"cell": {"a": 7.167, "b": 10.336, "c": 16.25}, "sites": [["Cs", "2a", 0, 0, 0], ["Cs", "8l", 0, 0.2798, 0.3369], ["Nb", "4j", 0.5, 0, 0.4106], ["S", "8n", 0.2475, 0.4029, 0], ["Cl", "2b", 0, 0.5, 0.5], ["Cl", "8l", 0, 0.254, 0.1295], ["Cl", "8m", 0.2596, 0, 0.2962]], "relaxed_in": "r²SCAN+rVV10", "starting_structure": "a calculated one from the Materials Project"}, "ground_state": {"method": "r²SCAN+rVV10", "program": "our DFT code", "energy_above_hull_meV_per_atom": 0, "magnetic_order": "none"}, "notes_on_the_results": {"notes": ["The band edges are HSE06's, by our DFT code, 2.7 eV apart. Aligned by the mean electrostatic potential, HSE06's valence-band top lies 0.41 eV below r²SCAN+rVV10's, and its conduction-band bottom 0.42 eV above r²SCAN+rVV10's, whose gap is 1.86 eV with the supercell's settings. Unless it is said below, a deep level stays put while those edges move, so its depth changes by that edge's shift.", "The defect's levels aren't settled, since at a charge of −4 the whole cell rearranged. Started from the same rearrangement, the perfect supercell gains nothing that matters in PBEsol, so the rearrangement is the defect's own, and reaches too far for this cell.", "The study goes on without counting those runs of the defect, so none of the numbers below is settled. As the Fermi level rises through the gap, the defect's charge goes from +1 to 0, then −2, then −4. (+1/0) lies 0.45 eV above the valence-band top and 2.23 eV below the conduction-band bottom: its hole traps itself on a bonded pair of Nb that were 2.93 Å apart. That comes from the closed shell's own orbital, counted from the band edge, which avoids the self-interaction that spreads such a carrier. This level moves with that edge, so HSE06's shift is no part of its depth. This study doesn't try the perfect crystal, which may trap a hole as deeply by itself. (0/−2) lies 2.53 eV above the valence-band top and 0.15 eV below the conduction-band bottom. It takes more than one electron at once (negative U), and there the charge −1 lies 0.38 eV higher. (−2/−4) lies 2.61 eV above the valence-band top and 0.08 eV below the conduction-band bottom. It takes more than one electron at once (negative U), and there the charge −3 lies 0.85 eV higher.", "At a charge of 0, it has 1 Nb at 2.07 Å and 2 S at 2.96 Å, where Cl had 1 Nb at 2.62 Å and 2 S at 3.15 Å, and lies 0.4 Å off the site. At a charge of −2, it has 3 Cs at 2.71 to 2.76 Å and 1 Cl at 3.21 Å, where Cl had 1 Nb at 2.62 Å and 2 S at 3.15 Å (of which 1 Nb is now 3.91 Å away and 2 S are now 3.43 to 3.48 Å away), and lies 1.3 Å off the site, and one Cl atom has moved 1.1 Å towards the defect's site. At a charge of −4, it has 3 Cs at 2.71 to 2.82 Å and 1 Cl at 3.22 Å, where Cl had 1 Nb at 2.62 Å and 2 S at 3.15 Å (of which 1 Nb is now 3.82 Å away and 2 S are now 3.37 to 3.46 Å away), and lies 1.2 Å off the site, and one Cl atom has moved 1.0 Å towards the defect's site. At a charge of +1 the defect has the trapped hole. It is shared by two Nb that were already bonded, and hold 40% of its orbital each. Their bond lengthens from 2.93 to 3.12 Å. The first Nb's bond to F, of 2.07 Å, shortens by 0.03 Å, and its 4 bonds to S, of 2.50 to 2.55 Å, lengthen by 0.02 Å, and its 3 bonds to Cl, of 2.55 to 2.69 Å, shorten by between 0.03 and 0.08 Å.", "Formation energy, not settled: 0.38 eV with the Fermi level in mid-gap (−0.07 eV at the valence-band top and −0.08 eV at the conduction-band bottom), under the conditions of growth that favour the defect most, with chemical potentials, counted from the elements at 0 K, of −3.41 eV for F and −1.41 eV for Cl, in equilibrium with elemental S, solid CsCl from the Materials Project, solid NbS₃ from the Materials Project and solid CsNbF₆ from the Materials Project. Where the energy is below zero, the defect would form until it had moved the Fermi level.", "At a charge of −2 the defect can capture a hole from the valence-band top, which frees 2.15 eV. Its luminescence isn't settled, since its levels aren't, so these numbers are only for information. The atoms then move, by 12.2 amu^½ Å in mass-weighted distance, and give 1.19 eV to phonons, so the emission peaks at 0.96 eV. Of that relaxation, 0.21 eV is the correction for the cell's size, mostly for the ions' polarisation beyond it. The motion and its forces are only those within the cell. By the forces that set off that motion, the phonons' mean energy is 14 meV, and so the Huang–Rhys factor is 87. That makes the band 0.30 eV wide at half its height in the cold, and 0.59 eV at 300 K. The two states' parabolas cross 0.19 eV up, which is the classical barrier to capture without light. Any error in HSE06's gap passes into these energies. This capture is at the level (−1/−2), 2.15 eV above the valence-band top and 0.53 eV below the conduction-band bottom. That isn't among the levels above, since the state at a charge of −1 misses being stable by 0.38 eV where it comes nearest. In that state, with one unpaired electron and 83% of the atoms' spin on one Nb, it has 3 Cs at 2.71 to 2.85 Å, where Cl had 1 Nb at 2.62 Å and 2 S at 3.15 Å (of which 1 Nb is now 3.76 Å away and 2 S are now 3.39 to 3.87 Å away), and lies 0.9 Å off the site.", "At a charge of −4 at least one starting structure didn't settle, or rearranged the whole cell, and is left out. That near the conduction-band bottom, and at so high a charge, (0/−2) and (−2/−4) may not lie in the gap at all, given the error of the correction for the cell's size. (0/−2) lies inside r²SCAN+rVV10's own conduction band, and is in the gap only if it really stays put while that edge moves to HSE06's.", "These further numbers aren't settled. Another state at a charge of −4 isn't counted, since the whole cell rearranged. If it is counted, then by r²SCAN+rVV10's own states, at 0, −1, −2, −3 and −4, without the trapped one, (0/−4) lies 0.45 eV below the conduction-band bottom."], "on_the_method": {"known_error": "This sort of defect wasn't checked systematically, but donors' levels deeper than 0.1 eV were 0.4 eV from measured ones on average, and anion vacancies' 0.6 eV; formation energies were 0.5 eV off for Schottky and Frenkel pairs, nearly all in halides, and a like calculation of neutral oxygen vacancies was 0.8 eV off."}}, "run_times": {"this_property": ["Our DFT code, r²SCAN single point, 2 runs (20 atoms): 14 s (24 k-points) and 35 s (72 k-points) on 4 vCPUs (AMD EPYC).", "Our DFT code, r²SCAN single point with band energies, 2 runs (20 atoms, 24 k-points): 12 s (bands at 24 k-points) and 25 s (bands at 35 k-points) on 16 vCPUs (AMD EPYC).", "Our DFT code, HSE06 single point (20 atoms, 32 k-points): 1.7 min on 32 vCPUs (Intel Xeon).", "Our DFT code, r²SCAN single point with band energies (20 atoms, 45 k-points, bands at 4 k-points): 16 s on 4 vCPUs (AMD EPYC).", "Our DFT code, r²SCAN DFPT Γ-point phonons, permittivity and Born charges with their ground state (20 atoms, 24 k-points, further k-points of its own for the field's response): 68 s on 16 vCPUs (AMD EPYC).", "pydefect, finite-size charge corrections, 41 runs: 2 to 6 s each on 4 vCPUs (AMD EPYC), summing to 2.0 min.", "Its runs, timed or not, include those on the perfect crystal, and any on an element, but not those behind its hull of competing phases."]}}